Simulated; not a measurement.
{"formula": "BaLaAuSeS2", "space_group": "Cmcm", "property": "point defect", "of": {"defect": "F on S's site"}, "method": {"name": "DD-RSH-CAM supercell at one k-point, with the atoms held where r²SCAN+rVV10 left them after a search in PBEsol, and corrected for its size", "program": "VASP 6.6.1, with our DFT code for the band gap and the permittivities, and pydefect 0.10.1 for the correction", "known_error": "Seventeen donors' levels were 0.19 eV from measured ones on average, but the six deeper than 0.1 eV were 0.4 off and the worst 1.7."}, "notes": ["Charges from +1 to −1 were calculated, in a supercell of 60 atoms whose images lie 10.9 Å apart. There, at one mean-value k-point, away from Γ, VASP relaxed twelve defect structures with PBEsol, and then, with r²SCAN+rVV10, the best at each charge that the defect held. A relaxation stops, often at its first step in the second functional, once it is predicted to gain under 4 meV more in the first or 8 meV in the second, and that gain is counted. One that runs out of steps may have up to 50 meV left. The size correction (after Kumagai and Oba) uses a static permittivity of 12.2 to 19.1 by axis.", "Only the nearest neighbours are listed, so longer bonds may be left out.", "The remaining notes are on the crystal's structure and ground state.", "The gap in r²SCAN+rVV10 is typically 20 to 30% too narrow, by our tests."], "caution": "Some of these results are doubtful; see the notes after them.", "values": {"host_band_gap_eV": 2.71, "stable_charges": null, "transition_levels": [{"charges": "+1/-1", "above_valence_band_eV": null, "below_conduction_band_eV": null}]}, "structure": {"cell": {"a": 4.231, "b": 13.939, "c": 10.941}, "sites": [["Ba", "4c", 0, 0.2414, 0.25], ["La", "4a", 0, 0, 0], ["Au", "4c", 0, 0.5334, 0.25], ["Se", "4c", 0, 0.9139, 0.25], ["S", "8f", 0, 0.3636, 0.5637]], "relaxed_in": "r²SCAN+rVV10", "starting_structure": "a calculated one from the Open Quantum Materials Database"}, "ground_state": {"method": "r²SCAN+rVV10", "program": "our DFT code", "energy_above_hull_meV_per_atom": 44, "magnetic_order": "none"}, "notes_on_the_results": {"notes": ["VASP then ran DD-RSH-CAM on four of the defect's structures and on the perfect cell, with the atoms held. Those are the states that were stable in r²SCAN or might become so, and the hybrid hasn't tested any other charge. The valence-band top is the perfect cell's highest level, moved by r²SCAN's step from its k-point to the true top, and the gap of 2.7 eV is DD-RSH-CAM's by our DFT code. These values leave out spin–orbit coupling, which narrows the ground state's gap by 0.02 eV. DD-RSH-CAM's share of exact exchange falls from 100% at short range to 16% at long range, which is the inverse of the crystal's electronic permittivity, and is half way between at 0.4 Å. Where a band edge is made of d levels whose shell isn't full, DD-RSH-CAM's gap can be far too wide: by 1 to 3 eV in the monoxides from MnO to NiO (Liu et al., 2020, J. Phys.: Condens. Matter 32, 015502). In our tests it is 0.7 eV too wide in TiO₂, whose shell is empty, and in LiCoO₂, whose cobalt has no moment, it is 6.5 eV where HSE06 gives 4.2.", "As the Fermi level rises through the gap, the defect's charge seems to go from +1 to −1. (+1/−1) isn't settled: at a charge of 0, the study in r²SCAN, with self-interaction taken out, traps its electron, and the hybrid binds it less than that study does, and by under 0.6 eV if at all, on a structure from that study. Whatever that state's energy, the charges +1 and −1 cross 1.95 eV above the valence-band top and 0.77 eV below the conduction-band bottom, so the donor level is at least that deep. The charge of −1 may not be stable at all, since the state at a charge of 0 may lie lower.", "Counting from the valence-band top, the study from r²SCAN+rVV10's energies, in HSE06's gap of 2.4 eV, has (+1/−1) at 1.46 eV. That puts (+1/−1) 0.97 eV below HSE06's conduction-band bottom.", "At a charge of +1, it has 2 La at 2.42 Å, where S had 1 Au at 2.49 Å, 2 La at 2.93 Å and 2 Ba at 3.28 Å (of which 2 Ba are now 4.02 to 4.05 Å away and 1 Au is now 2.96 Å away), and lies 0.7 Å off the site. At a charge of −1, it has 2 La at 2.47 Å and 1 Ba at 2.78 Å, where S had 1 Au at 2.49 Å, 2 La at 2.93 Å and 2 Ba at 3.28 Å (of which 2 Ba are now 4.62 Å away and 1 Au is now 3.14 Å away), and lies 1.3 Å off the site.", "Much of the conduction-band bottom lies on La, whose 4f levels r²SCAN+rVV10 misplaces, so the defect's levels are less sure than usual.", "These further numbers aren't settled. A state at a charge of 0 isn't counted, since a carrier is bound less than in r²SCAN with its self-interaction taken out. If it is counted, then by DD-RSH-CAM's own states, at +1, 0 and −1, the metastable (+1/0) lies 0.52 eV below the conduction-band bottom."]}, "run_times": {"this_property": ["Our DFT code, r²SCAN DFPT permittivity and Born charges with their ground state (12 atoms, 81 k-points, further k-points of its own for the field's response): 28 s on 16 vCPUs (AMD EPYC).", "Our DFT code, RPA@r²SCAN dielectric matrix at one q-point with its ground state (12 atoms, 3 k-points, 1,346 empty bands, 150 eV screening cutoff): 29 s on 16 vCPUs (AMD EPYC).", "Our DFT code, DD-RSH-CAM single point (12 atoms, 48 k-points): 2.3 min on 16 vCPUs (AMD EPYC).", "Our DFT code, DD-RSH-CAM's screened stand-in single point with band energies (12 atoms, 48 k-points, bands at 2 k-points): 2.6 min on 16 vCPUs (AMD EPYC).", "Our DFT code, r²SCAN single point, 2 runs (12 atoms): 14 s (48 k-points) and 22 s (144 k-points) on 4 vCPUs (AMD EPYC).", "Our DFT code, r²SCAN single point with band energies (12 atoms, 48 k-points, bands at 52 k-points): 9 s on 16 vCPUs (AMD EPYC).", "Our DFT code, r²SCAN single point with band energies, 2 runs (12 atoms, 48 k-points, bands at 8 k-points): 10 to 19 s each on 4 vCPUs (AMD EPYC).", "Our DFT code, HSE06 single point with band energies (12 atoms, 48 k-points, bands at 2 k-points): 3.4 min on 16 vCPUs (AMD EPYC).", "Our DFT code, r²SCAN single point with band energies (12 atoms, 81 k-points, bands at 4 k-points): 12 s on 4 vCPUs (AMD EPYC).", "Our DFT code, r²SCAN DFPT Γ-point phonons, permittivity and Born charges with their ground state (12 atoms, 81 k-points, further k-points of its own for the field's response): 57 s on 16 vCPUs (AMD EPYC).", "pydefect, finite-size charge corrections, 16 runs: 2 to 4 s each on 4 vCPUs, summing to 46 s.", "Its runs, timed or not, include those on the perfect crystal, and the semilocal search for the defect's structures."]}}